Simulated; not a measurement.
{"formula": "Cs2Po", "space_group": "Fm-3m", "property": "refractive index and optical absorption", "method": {"name": "r²SCAN+rVV10 by independent particles, moved to HSE06's gap, without excitons, local fields, phonons or spin–orbit coupling", "program": "dft", "known_error": "In our tests on 54 crystals with direct gaps over 1.2 eV, it missed the refractive index measured below the gap by 3% on average, while Abbe numbers were about a quarter too high, and absorption near the edge was often only half the measured."}, "notes": ["The onsets share the error of HSE06's gap. We have no test against measurement on compounds of Po or At, and in our tests on 56 of Tl, Pb or Bi, HSE06 without spin–orbit coupling missed the measured gap by 0.5 eV on average, and was usually too wide.", "The remaining notes are on the crystal's structure and ground state.", "Nearly all the compounds of Po from which the hull is built are copies of like elements' compounds, so a missing competing phase is likelier than usual.", "Without spin–orbit coupling, the gap in r²SCAN+rVV10 of a compound of Pb, Bi or Po can be far wider than the real one, as it is in PbTe and Bi₂Te₃.", "With spin–orbit coupling a gap in r²SCAN+rVV10 is usually too narrow, so it needn't be nearer the real one than the gap without."], "caution": "Some of these results are doubtful; see the notes after them.", "structure": {"cell": {"a": 9.04}, "sites": [["Cs", "8c", 0.25, 0.25, 0.25], ["Po", "4a", 0, 0, 0]], "relaxed_in": "r²SCAN+rVV10", "starting_structure": "a guess, made by putting other elements into another crystal's structure, with its cell estimated from like compounds, by learned potentials and a fit to DFT's volumes"}, "values": {"refractive_index_at_long_wavelengths": 1.97, "electronic_permittivity": 3.89, "refractive_index_at_589_nm": 2.15, "abbe_number": null, "onset_of_direct_absorption_at_1_per_μm_eV": 2.61, "onset_above_band_gap_eV": 0.44, "onset_of_direct_absorption_at_10_per_μm_eV": 3.16, "direct_absorption_at_589_nm_per_μm": 0, "efficiency_of_an_ideal_solar_cell_0.5_μm_thick_by_direct_absorption_percent": 8.2}, "ground_state": {"method": "r²SCAN+rVV10", "program": "dft", "energy_above_hull_meV_per_atom": 25, "magnetic_order": "none"}, "notes_on_the_results": {"notes": ["Every transition is moved up by 0.46 eV, which makes the least direct gap 2.61 eV, as in HSE06. The band gap in HSE06 is 2.17 eV, and without phonons nothing is absorbed between the two.", "The transition across r²SCAN+rVV10's least direct gap, at Γ, is allowed: its Kane energy 2|p|²/m is 4.19 eV, as a mean over polarisations. That is summed over the 3 transitions within about 0.03 eV of the lowest.", "Up to 10 eV, the mean ε₂, smoothed by 0.1 eV, has peaks of 6.3 at 3.7 eV, 9.1 at 4.7 eV, 4.5 at 6.7 eV and 0.84 at 9.0 eV.", "The index rises by 0.2335 from 656 to 486 nm, for an Abbe number of 4.9, which doesn't count, since the crystal absorbs at or near those wavelengths.", "Sunlight (AM1.5G) offers 11.1 mA/cm² above the band gap of 2.17 eV, of which a film 500 nm thick on a mirror, with no reflection at its front, absorbs 4.8 by direct transitions. With only the radiative loss of a perfect absorber with that gap, a film's efficiency would be 8.2%. With so indirect a gap a real film also absorbs with a phonon's help, as silicon does, and could be far more efficient.", "Spin–orbit coupling, which is left out, narrows the least direct gap by 0.56 eV, and may move the onsets by as much. The absorption at 589 nm could then be much stronger. A solar cell's efficiency could be far from this one.", "The remaining notes are on the crystal's structure and ground state.", "The crystal lies 25 meV per atom above another structure of this formula, one built by analogy with a form of Rb₂Te, in space group P6_3/mmc."]}, "run_times": {"this_property": ["HSE06 single point (3 atoms, 4×4×4 k-mesh): 9 s on 16 vCPUs (Intel Xeon).", "r²SCAN+rVV10 single point with independent-particle optics, 2 runs (3 atoms, 5×5×5 k-mesh): 13 s (1 k-point for the optics, 10 empty bands) and 18 s (30 empty bands, k·p interpolation between the k-points) on 4 vCPUs (Intel Xeon).", "Together these used 4.5 vCPU-minutes."]}}